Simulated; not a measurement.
{"formula": "RhSbP", "space_group": "P2_1/c", "property": "surface energy and band edges", "of": {"face": "(0 1 0)", "termination": "SbP, with Rh at 0.71 Å beneath it as cut"}, "method": {"name": "r²SCAN on a slab, with HSE06 for the band edges that are marked so", "program": "dft", "known_error": "In our tests on ten faces, ionisation energies were on average 0.4 eV off in HSE06 and 0.8 in r²SCAN, and up to 1.1 and 1.7 too low (MgO), and seven faces' affinities 0.3 and 0.4 eV off on average, and up to 0.9 and 1.2; the surface energy is untested."}, "notes": ["The band edges are the crystal's own, and leave out the face's states in the gap.", "The cut breaks 5.6 Rh–P (2.37 Å) and 5.6 Rh–Sb (2.66 Å) bonds per nm², for the two new faces together.", "The slab is bare and stoichiometric. A learned potential (PET-OMat) chose its cut and starting positions, from which r²SCAN relaxed it, with its middle held. A reconstruction may have been missed.", "The values leave out spin–orbit coupling."], "caution": "The crystal's structure or ground state is in some doubt; see the notes after the results.", "values": {"surface_energy_J_per_m2": 1.22, "ionisation_energy_eV": 5.27, "electron_affinity_eV": 4.73, "ionisation_energy_hse06_eV": 5.4, "electron_affinity_hse06_eV": 4.66, "gap_at_face_eV": 0.15, "filled_surface_states_above_valence_top_eV": 0.27, "empty_surface_states_below_conduction_bottom_eV": 0.11, "tensile_surface_stress_averaged_over_directions_N_per_m": 0.2, "outer_atoms_move_out_from_slab_middle_A": {"Sb": 0.09, "P": -0.05}}, "structure": {"cell": {"a": 6.239, "b": 6.199, "c": 6.256, "beta": 113.52}, "sites": [["Rh", "4e", 0.2058, 0.0158, 0.2032], ["Sb", "4e", 0.3421, 0.6237, 0.1402], ["P", "4e", 0.1488, 0.1364, 0.8273]], "relaxed_in": "r²SCAN", "starting_structure": "a calculated one from the Alexandria database", "slab": {"atoms": 36, "thickness_A": 18.6, "surface_cell": {"a": 6.24, "b": 6.26, "gamma": 113.5}}}, "ground_state": {"method": "r²SCAN", "program": "dft", "energy_above_hull_meV_per_atom": 0, "magnetic_order": "none"}, "notes_on_the_results": {"notes": ["The band edges in HSE06 rest on its gap for the crystal, of 0.73 eV. In our tests on eight semiconductors of Ru or Ir, HSE06's gaps were 0.3 eV wider than measured on average, and r²SCAN's were the nearer in six.", "The remaining notes are on the crystal's structure and ground state.", "Without spin–orbit coupling, a narrow gap in r²SCAN of a compound of Sb, Te, Hg or Tl can be too wide as well as too narrow."]}, "run_times": {"this_property": ["The learned potential PET-OMat, first guess at the structure, which DFT may not use (12 atoms): 9 s on 4 vCPUs (Intel Xeon).", "The learned potential PET-OMat, screening and relaxations of candidate slabs, 3 runs (at most 128 atoms): from 40 s (1 face) to 3.9 min (14 faces) on 16 vCPUs (Intel Xeon), summing to 5.6 min.", "r²SCAN relaxation in a fixed cell, 8 runs (cell with vacuum): from 22 s (24 atoms, 16 k-points, 6 steps) to 93 s (36 atoms, 36 k-points, 6 steps) on 16 vCPUs (Intel Xeon), summing to 5.7 min.", "r²SCAN single point, 9 runs: from 17 s (24 atoms, 25 k-points, cell with vacuum) to 68 s (36 atoms, 81 k-points, cell with vacuum) on 16 vCPUs (Intel Xeon), summing to 5.3 min.", "r²SCAN single point, 3 runs: from 20 s (12 atoms, 150 k-points) to 36 s (24 atoms, 16 k-points, cell with vacuum) on 4 vCPUs (Intel Xeon), summing to 77 s.", "r²SCAN single point with band energies, 2 runs (36 atoms, cell with vacuum): 58 s (25 k-points, bands at 20 k-points) and 72 s (81 k-points, bands at 16 k-points) on 16 vCPUs (Intel Xeon).", "r²SCAN single point with band energies, 2 runs (12 atoms, bands at 1 k-point): 10 s (72 k-points) and 18 s (96 k-points) on 4 vCPUs (Intel Xeon).", "HSE06 single point with band energies (12 atoms, 72 k-points, bands at 8 k-points): 38 s on 16 vCPUs (Intel Xeon).", "HSE06 single point, 3 runs (24 atoms, cell with vacuum): from 66 s (9 k-points) to 1.7 min (16 k-points) on 16 vCPUs (Intel Xeon), summing to 4.5 min.", "Together these used 6.5 vCPU-hours.", "These runs were for 3 cuts of its faces together."]}}